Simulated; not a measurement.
{"property": "adsorption energy", "adsorbate": "Hf(NMe2)4", "adsorbate_name": "tetrakis(dimethylamido)hafnium", "adsorbate_formula": "C8H24HfN4", "surface": "bare anatase TiO₂(001)", "series": ["Adsorption of Hf(NMe2)4 on bare TiO₂ and SrTiO₃, changing the form and face", "Adsorption of Hf(NMe2)4 on anatase TiO₂(001), changing how the surface is ended"], "definition": "The energy of the slab with one adsorbate, less those of the relaxed clean slab and the free adsorbate, so that a negative one means binding. It has no zero-point, thermal or spin–orbit term.", "method": "Plane-wave PAW DFT, with a dipole correction and Gaussian smearing of 0.01 eV, extrapolated to none. r²SCAN+rVV10 relaxed the slabs at a cutoff of 570 eV with a shifted 2×2 mesh. rev-vdW-DF2, RPBE-D3, HSE06-D3 and ωB97M-V are self-consistent single points on those structures, at 510 eV (570 for ωB97M-V). D3 is the dftd3 library's, with zero damping for RPBE and Becke–Johnson damping for HSE06. The free adsorbate is in a box, at Γ, relaxed from a conformer that the learned potential OrbMol chose. The DFT code's cutoffs are the middle of a smooth edge, and its single points have its search for lower electronic states. The slab's runs have no spin, and that with the adsorbate was tested for a magnetic state.", "slab": "The slab was cut from the bulk crystal, with 4 trilayers, of which the lowest 2 are held. Its back is bare and relaxed. Its cell has 72 O and 36 Ti, and one adsorbate on one side, which is 0.78 per nm².", "search": "The learned potential PET-MAD with D3 and another learned potential proposed poses from 240 starts and 48 further moves. DFT took a few steps in 13 trials, and went on to relax 2. The search was for the whole molecule, and didn't look for its reactions, whose products may lie much lower. Starts were put in contact, so a barrier may lie between the gas and a structure here.", "known_errors": "Against 25 measured energies of small molecules on bare MgO, TiO₂ and ZnO, r²SCAN+rVV10 passed our check. It missed them by 0.12 eV on average (20% of their mean), always binding too strongly, and changes between like cases by 0.08 eV (23%). The other methods' errors in the energies were 9% in rev-vdW-DF2, 17% in RPBE-D3, 24% in HSE06-D3 and 19% in ωB97M-V. None of those adsorbates had Hf, so this case counts as unchecked. In 76 adsorptions of molecules on silicon and, less often, its oxide and nitride, mostly weak ones, the mean differences from our values corrected to CCSD(T) were 8% (0.05 eV) for r²SCAN+rVV10, 10% for rev-vdW-DF2, 12% for ωB97M-V, 15% for RPBE-D3 and 17% for HSE06-D3. In 70 random cases, two searches that were at least as thorough as this one differed by over 0.05 eV in five (by up to 1.2 eV, or about 50%), and in a sixth only one of them found a minimum with the molecule whole. So a lower structure is missed in a few per cent or more. In 25 cases, 1.3 to 2 times the area moved the energy by 0.02 eV on average (1%), and 0.19 at most. In 27 cases on nine crystalline faces, a slab half as thick again moved it by 0.01 eV on average (1%) and 0.08 at most, but on rutile TiO₂(110) the thickness moved it by up to 0.3 eV (12%).", "notes": ["This slab is the plain cut, which leaves out any reconstruction of the real clean face. An adsorbate can open its strained Ti–O–Ti bridges.", "The energies here count from a higher, metastable form."], "adsorption_energy_eV": {"r²SCAN+rVV10": -4.76, "rev-vdW-DF2": -3.99, "RPBE-D3": -4.02, "HSE06-D3": -4.97, "ωB97M-V": -4.91}, "agreement": "The 5 functionals agree on the sign. They span 0.98 eV, or 21% of r²SCAN+rVV10's value.", "lower_product_from_another_start": {"about": "So in r²SCAN+rVV10 the whole adsorbate is at best metastable. The barrier to this wasn't calculated and may be high, and other products may lie lower.", "binding": "It is split into C6H18HfN3 (bonded to the surface's O and Ti) and C2H6N (bonded to the surface's Ti). Within the adsorbate 1 Hf–N bond opened. Within the slab 2 Ti–O bonds opened.", "energy_from_the_same_zero_eV": {"r²SCAN+rVV10": -5.37, "rev-vdW-DF2": -4.56, "RPBE-D3": -4.44, "HSE06-D3": -5.53, "ωB97M-V": -5.47}}, "in_r²SCAN+rVV10": {"geometry": {"about": "A bond here is a distance within 0.4 Å of the sum of two covalent radii, or 0.3 Å with H.", "binding": "Its Hf is bonded to 2 O of the surface; 2 of its N are each bonded to 1 Ti of the surface. Within the slab 2 Ti–O bonds opened.", "bonds_to_the_surface": {"adsorbate Hf (which had bonds to 4 N) to surface O (which had bonds to 2 Ti)": {"ang": [2.13, 2.14], "bond_index_ICOBI": [0.54, 0.53]}, "adsorbate N (which had bonds to 2 C and 1 Hf) to surface Ti (which had bonds to 5 O)": {"ang": [2.05, 2.06], "bond_index_ICOBI": [0.66, 0.64]}}, "height_of_its_lowest_N_over_the_outermost_O_ang": 1.33, "its_most_changed_bonds_free_and_adsorbed_ang": {"Hf–N": [[2.034, 2.368], [2.034, 2.356], [2.034, 2.097], [2.035, 2.098]], "C–N": [[1.445, 1.485], [1.445, 1.485], [1.449, 1.484], [1.449, 1.484]], "C–H": [[1.101, 1.09], [1.1, 1.09], [1.1, 1.091], [1.096, 1.087]]}, "largest_move_in_the_slab_but_for_H_ang": {"O": 1.31}, "shortest_distance_to_its_periodic_images_ang": 4.61}, "parts_of_the_energy_eV": {"straining_the_slab": 2.74, "straining_the_adsorbate": 3.66, "between_its_periodic_images_without_the_slab": -0.03, "joining_the_two_in_those_shapes": -11.13}, "rVV10's_term_within_the_whole_eV": -0.91, "bader_charges_e": {"net_on_the_adsorbate's_atoms": 0.38, "at_its_closest_bonds_before_and_after": {"adsorbate Hf (which had bonds to 4 N)": [2.4, 2.58], "surface O (which had bonds to 2 Ti)": [-1.1, -1.15], "adsorbate N (which had bonds to 2 C and 1 Hf)": [-1.27, -1.21], "surface Ti (which had bonds to 5 O)": [2.29, 2.27]}}, "dipole_of_the_free_adsorbate_debye": 0.01, "shift_of_the_vacuum_level_on_adsorption_eV": -0.05, "structure": {"about": "In Å, from the slab's nearest atom, with z along the outward normal.", "cell_ang": [[11.325, 0.0, 0.0], [0.0, 11.325, 0.0], [0.0, 0.0, 32.0]], "adsorbate": ["Hf 1.88 -2.38 2.36", "C 0.38 -2.44 5.17", "N 0.63 -3.08 3.90", "C -0.27 -4.21 3.79", "H -0.69 -2.18 5.28", "H 0.62 -3.09 6.02", "H 0.96 -1.52 5.28", "H -0.15 -4.89 4.65", "H -0.10 -4.79 2.89", "H -1.33 -3.89 3.79", "C -0.96 -0.88 2.44", "N 0.40 -0.58 1.93", "C 0.96 0.54 2.72", "H -1.64 -0.03 2.26", "H -1.36 -1.78 1.97", "H -0.93 -1.04 3.52", "H 1.20 0.20 3.73", "H 0.24 1.36 2.79", "H 1.86 0.92 2.25", "C 3.40 -2.30 5.16", "N 3.13 -1.66 3.88", "C 4.03 -0.53 3.77", "H 2.82 -3.22 5.28", "H 3.16 -1.64 6.01", "H 4.46 -2.55 5.27", "H 3.85 0.05 2.87", "H 3.91 0.15 4.63", "H 5.09 -0.84 3.76", "C 2.79 -5.30 2.72", "N 3.35 -4.17 1.94", "C 4.71 -3.89 2.45", "H 1.88 -5.67 2.25", "H 3.50 -6.12 2.78", "H 2.55 -4.97 3.74", "H 4.69 -3.74 3.53", "H 5.39 -4.74 2.26", "H 5.11 -2.99 1.99"], "nearest_atoms_of_the_slab": ["Ti 0.00 0.00 0.00", "Ti 3.76 -4.76 0.00", "O 0.46 -3.29 1.06", "O 3.30 -1.47 1.05", "O 3.89 -6.45 0.45", "O -0.15 1.69 0.45", "O 0.00 -6.29 0.62", "O 3.77 1.53 0.62", "O -1.83 -0.46 -0.44", "O 5.58 -4.25 -0.44", "O 1.96 -4.64 -0.54", "O 1.80 -0.09 -0.55", "Ti 3.72 -0.21 -0.06", "Ti 0.03 -4.56 -0.05", "O -3.79 -2.32 0.38", "O 7.49 -6.12 0.39", "O -3.72 1.49 0.40", "Ti 7.53 -4.43 -0.14", "Ti -3.78 -0.64 -0.15", "O -1.87 -4.29 -0.46", "O 5.63 -0.41 -0.46", "Ti -0.02 3.42 -0.21", "Ti 3.78 -8.19 -0.21", "O 1.88 3.28 -0.54"]}}, "orbital_levels_from_the_vacuum_eV": {"about": "A thin slab's edges differ from a thick crystal's, and may be those of either face. An empty level within 1.2 eV of the vacuum is left out.", "r²SCAN+rVV10": {"clean_slab_over_the_whole_zone": {"highest_filled": -6.82, "lowest_empty": -4.43}, "free_adsorbate": {"highest_filled": -4.74}, "clean_slab_on_the_mesh": {"highest_filled": -6.86, "lowest_empty": -4.22}, "with_the_adsorbate_on_the_mesh": {"highest_filled": -4.78, "lowest_empty": -4.2, "shares_of_those_on_the_adsorbate": [0.99, 0.0]}}, "HSE06": {"clean_slab_over_the_whole_zone": {"highest_filled": -7.5, "lowest_empty": -3.97}, "free_adsorbate": {"highest_filled": -5.38}, "clean_slab_on_the_mesh": {"highest_filled": -7.55, "lowest_empty": -3.75}, "with_the_adsorbate_on_the_mesh": {"highest_filled": -5.36, "lowest_empty": -3.86, "shares_of_those_on_the_adsorbate": [0.99, 0.0]}}}, "runs_below": "They are those on the slab with its adsorbate, and any that ran out of memory. The references' had like inputs, and are left out with their warnings. The first steps were stopped after six on purpose, which the DFT code can call a failure.", "run_times": ["run in the DFT code that needed more memory: 73 s on 8 vCPUs (AMD EPYC).", "relaxations with a learned potential, and not DFT (145 atoms): 62 s on one shared H100.", "search for poses with the learned potential PET-MAD-S 1.6.0 and D3 (145 atoms): 2,604 s on 16 vCPUs (AMD EPYC).", "r²SCAN+rVV10 first steps from several poses in the DFT code, 4 runs (145 atoms): 566 to 3,486 s each on 8 vCPUs (AMD EPYC, Intel Xeon).", "r²SCAN+rVV10 relaxation, 2 runs (145 atoms): 391 to 704 s each on 8 vCPUs (Intel Xeon).", "r²SCAN+rVV10 single point, 2 runs (145 atoms): 1,513 to 1,654 s each on 16 vCPUs (Intel Xeon).", "rev-vdW-DF2 and RPBE single points, 2 runs (145 atoms): 200 to 306 s each on 8 vCPUs (Intel Xeon).", "HSE06 single point, 2 runs (145 atoms): 1,861 to 1,895 s each on 16 vCPUs (Intel Xeon).", "run in the DFT code that needed more memory, 3 runs: 1,772 to 3,906 s each on 16 vCPUs (AMD EPYC, Intel Xeon).", "ωB97M-V single point, 2 runs (145 atoms): 2,876 to 6,728 s each on 32 vCPUs (AMD EPYC, Intel Xeon)."]}